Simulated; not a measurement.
{"formula": "CsZnTiCl6", "space_group": "C2", "property": "electric field gradients and quadrupole couplings", "method": {"name": "r²SCAN+U+rVV10 (U = 1.4 eV on Ti)", "program": "dft", "known_error": "In our tests on 74 crystals, none a known magnet or with a U, 83 quadrupole couplings lay typically 10% from the measured ones, but small ones can be far off, and in four salts with nearly degenerate d orbitals Fe's Mössbauer splittings were mostly 1.6 to 3 times too large."}, "notes": ["The gradients are for atoms at rest. Vzz is the tensor's principal value of largest size. A coupling is the size of eQVzz/h, for the isotope's tabulated quadrupole moment Q (Stone, IAEA, INDC(NDS)-0833, 2021). A site's number counts its element's sites in the structure's order.", "The gradients are those of the magnetic state, whose order, uneven filling of the orbitals or slight distortion can give a site a gradient or an asymmetry that the structure's symmetry forbids. Where it makes a site's atoms differ, the largest is given. An NQR line leaves out the hyperfine field of that order, which would split it.", "The remaining notes are on the crystal's structure and ground state.", "The crystal's structure is within 0.1 Å of space group P312.", "In our tests on five chlorides and bromides, the gap in r²SCAN with a U was up to 1.5 eV too narrow.", "r²SCAN+U+rVV10 can choose the wrong magnetic order, or give one to a crystal that really has none.", "A U can give moments to a compound with one d electron that really has none, as it does the metal SrVO₃, and VO₂, whose ions really pair.", "With a U, an order of the d orbitals can distort a crystal far more than it really does."], "caution": "Some of these results are doubtful; see the notes after them.", "values": {"sites": {"Cs": {"Vzz_1e21_V_per_m2": -7.89, "asymmetry": 0.02, "isotope": "133Cs", "quadrupole_coupling_size_MHz": 0.654, "highest_NQR_line_MHz": 0.14}, "Zn": {"Vzz_1e21_V_per_m2": -0.44, "asymmetry": 0.94, "isotope": "67Zn", "quadrupole_coupling_size_MHz": 1.29, "highest_NQR_line_MHz": 0.345}, "Ti": {"Vzz_1e21_V_per_m2": 8.58, "asymmetry": 0.52, "isotope": "49Ti", "quadrupole_coupling_size_MHz": 51.2, "highest_NQR_line_MHz": 10.7}, "Cl1": {"Vzz_1e21_V_per_m2": -7.58, "asymmetry": 0.52, "Vzz_axis": "at 89° to its shortest bond (to Ti)", "isotope": "35Cl", "quadrupole_coupling_size_MHz": 15.0, "highest_NQR_line_MHz": 7.82}, "Cl2": {"Vzz_1e21_V_per_m2": -6.63, "asymmetry": 0.6, "Vzz_axis": "at 88° to its shortest bond (to Ti)", "isotope": "35Cl", "quadrupole_coupling_size_MHz": 13.1, "highest_NQR_line_MHz": 6.93}, "Cl3": {"Vzz_1e21_V_per_m2": -7.65, "asymmetry": 0.46, "Vzz_axis": "at 88° to its shortest bond (to Zn)", "isotope": "35Cl", "quadrupole_coupling_size_MHz": 15.1, "highest_NQR_line_MHz": 7.82}}}, "structure": {"cell": {"a": 6.36, "b": 10.983, "c": 7.75, "beta": 90.34}, "sites": [["Cs", "2a", 0, 0, 0], ["Zn", "2b", 0, 0.3297, 0.5], ["Ti", "2b", 0, 0.6667, 0.5], ["Cl", "4c", 0.1307, 0.5001, 0.6783], ["Cl", "4c", 0.1827, 0.8141, 0.6791], ["Cl", "4c", 0.1877, 0.1858, 0.6823]], "relaxed_in": "r²SCAN+U+rVV10 (U = 1.4 eV on Ti)", "starting_structure": "a calculated one from the Alexandria database"}, "ground_state": {"method": "r²SCAN+U+rVV10", "program": "dft", "energy_above_hull_meV_per_atom": 50, "magnetic_order": "antiferromagnetic", "kind_of_order_is_decided_in_this_method": false}, "notes_on_the_results": {"notes": ["By Löwdin's projections, Cl1's p orbital along the axis of Vzz holds 1.93 electrons, and the two across it 1.81 each on average; Cl2's p orbital along the axis of Vzz holds 1.91 electrons, and the two across it 1.81 each on average; Cl3's p orbital along the axis of Vzz holds 1.93 electrons, and the two across it 1.81 each on average. These counts move charge from anions to cations, so they compare only between sites with like neighbours, and to about 0.03 electron. In our tests an imbalance of under 0.2 electron followed the gradient poorly.", "Where the asymmetry is near 1, Vzz's sign and axis say little.", "The remaining notes are on the crystal's structure and ground state.", "The crystal's relaxation began in space group P312 with 9 atoms in the primitive cell, and didn't keep that symmetry.", "The magnetic order is undecided, since the lowest states are too close to rank with confidence.", "The gap depends on the order: in r²SCAN+U+rVV10 and on the same k-points, another state, with a net moment of 1.0 μB per formula unit, has a gap that is 0.12 eV narrower.", "The electrons with a U may settle in several states, and this is the lowest that a search found in this cell."]}, "run_times": {"this_property": ["r²SCAN+U+rVV10 single point with electric field gradients (18 atoms, 72 k-points, spin-polarised): 1.9 min on 16 vCPUs (Intel Xeon).", "r²SCAN+U+rVV10 single point (18 atoms, 72 k-points, spin-polarised): 2.3 min on 16 vCPUs (Intel Xeon).", "Together these used 67 vCPU-minutes."]}}